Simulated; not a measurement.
{"material": "amorphous B₀.₈Ti₀.₂O₁.₆ on 4H-SiC", "family": "amorphous insulators on GaN and silicon carbide", "design": {"channel": "4H-SiC", "host": "B", "guest": "Ti", "share": 0.2, "nitrogen": 0}, "what": "one periodic stack of amorphous B₀.₈Ti₀.₂O₁.₆ and 4H-SiC(0001), with two interfaces", "formula": "Ti9B36C120H24O84Si120", "method": "Quenched from the melt with the learned potential PET-MAD, and partly relaxed in r²SCAN with the channel's inner planes held. The barriers use this stack's line-up, HSE06 edges for the channel, and dielectric-dependent PBE0 edges for the vibrating glass. The channel is two mirrored halves, whose backs are capped with hydrogen and face each other across a gap.", "check_against_measurements": {"summary": "Barriers for holes were compared with 18 photoemission values from three groups, mostly of simple oxides on GaN. A change of insulator within one group's values was 0.63 eV off, against 1.03 eV for predicting no change, but among the metal oxides alone it was hardly better than predicting no change. Barriers for electrons failed the same check (1.6 eV off, no better than no change), and oxynitrides, the interface's own dipole and the other properties are unchecked.", "properties": {"barrier for holes": {"bar": "missed, with an error in a change of 0.63 eV, where 0.5 was allowed and predicting no change gives 1.03", "least_change_taken_as_resolved": "0.65 eV"}}, "failed": {"barrier for electrons": "an error in a change of 1.63 eV, against a bar of 0.50 and 1.60 for predicting no change"}}, "known_limit": "Against 12 measured cases on GaN and SiC, ten of this method's conduction edges were within about 0.8 eV, as often high as low. MgO's was about 3 eV too low, and that of an oxide of Al and Ti 1.5 eV too high. So a change in the barrier for electrons between insulators was no better than predicting none.", "caveats": ["By our own rule, a cell is partly crystallised if its cations' strongest Bragg peak is over half a perfect crystal's. Glassy ones have 0.15 to 0.4 of it, and some lie between.", "The hybrid's gaps of these glasses can miss those of real films by about 2 eV either way. Silica's is 9.9 eV against a measured 8.9 (Afanas'ev and Stesmans, 2000), and MgO's barriers on GaN are 2.3 eV for holes and 0.1 for electrons, against a measured 1.2 and 2.8 (Supardan and colleagues, 2019)."], "quench_ps": 14.1, "partly_crystallised": false, "strongest_bragg_peak_of_the_cations": 0.166, "barriers_ev": {"electrons": 1.318, "holes": 2.932}, "r2scan_gap_at_one_k_point_ev": 2.512, "largest_force_left_ev_angstrom": 0.135, "structure_from_learned_potential": {"lattice_angstrom": [[9.228, 5.328, 0.0], [-9.228, 5.328, 0.0], [0.0, 0.0, 46.556]], "sites_fractional": [["Si", 0.004, 0.5104, 0.5876], ["Si", 0.1646, 0.8313, 0.5865], ["Si", 0.0008, 0.9988, 0.5872], ["Si", 0.1573, 0.3362, 0.5906], ["Si", 0.3343, 0.6662, 0.5869], ["Si", 0.336, 0.1663, 0.5886], ["Si", 0.4968, 0.4965, 0.5896], ["Si", 0.6641, 0.8361, 0.5898], ["Si", 0.4943, 0.0031, 0.5892], ["Si", 0.6794, 0.334, 0.5898], ["Si", 0.83, 0.6655, 0.5884], ["Si", 0.8367, 0.1635, 0.5883], ["C", 0.1706, 0.669, 0.5731], ["C", 0.3302, 0.9995, 0.5741], ["C", 0.1682, 0.1712, 0.5766], ["C", 0.3304, 0.4964, 0.5757], ["C", 0.5004, 0.8375, 0.576], ["C", 0.5062, 0.3338, 0.5767], ["C", 0.6625, 0.6678, 0.5765], ["C", 0.8318, 0.9962, 0.5746], ["C", 0.667, 0.163, 0.5759], ["C", 0.8348, 0.5032, 0.5746], ["C", 0.9978, 0.831, 0.5744], ["C", 0.9955, 0.3365, 0.575], ["Si", 0.1674, 0.6668, 0.5336], ["Si", 0.3329, 0.9999, 0.5341], ["Si", 0.1673, 0.1682, 0.5352], ["Si", 0.3322, 0.4984, 0.5349], ["Si", 0.5006, 0.8347, 0.5348], ["Si", 0.5016, 0.3336, 0.5353], ["Si", 0.6657, 0.6671, 0.5351], ["Si", 0.8324, 0.9988, 0.5343], ["Si", 0.6667, 0.1661, 0.5349], ["Si", 0.8333, 0.5002, 0.5344], ["Si", 0.9994, 0.8326, 0.5342], ["Si", 0.9991, 0.3341, 0.5346], ["C", 0.1667, 0.5, 0.5211], ["C", 0.3333, 0.8333, 0.5211], ["C", 0.1667, 1.0, 0.5211], ["C", 0.3333, 0.3333, 0.5211], ["C", 0.5, 0.6667, 0.5211], ["C", 0.5, 0.1667, 0.5211], ["C", 0.6667, 0.5, 0.5211], ["C", 0.8333, 0.8333, 0.5211], ["C", 0.6667, 1.0, 0.5211], ["C", 0.8333, 0.3333, 0.5211], ["C", 0.0, 0.6667, 0.5211], ["C", 0.0, 0.1667, 0.5211], ["Si", 0.1667, 0.5, 0.4805], ["Si", 0.3333, 0.8333, 0.4805], ["Si", 0.1667, 1.0, 0.4805], ["Si", 0.3333, 0.3333, 0.4805], ["Si", 0.5, 0.6667, 0.4805], ["Si", 0.5, 0.1667, 0.4805], ["Si", 0.6667, 0.5, 0.4805], ["Si", 0.8333, 0.8333, 0.4805], ["Si", 0.6667, 1.0, 0.4805], ["Si", 0.8333, 0.3333, 0.4805], ["Si", 0.0, 0.6667, 0.4805], ["Si", 0.0, 0.1667, 0.4805], ["C", 0.1667, 0.6667, 0.4669], ["C", 0.3333, 0.0, 0.4669], ["C", 0.1667, 0.1667, 0.4669], ["C", 0.3333, 0.5, 0.4669], ["C", 0.5, 0.8333, 0.4669], ["C", 0.5, 0.3333, 0.4669], ["C", 0.6667, 0.6667, 0.4669], ["C", 0.8333, 0.0, 0.4669], ["C", 0.6667, 0.1667, 0.4669], ["C", 0.8333, 0.5, 0.4669], ["C", 0.0, 0.8333, 0.4669], ["C", 0.0, 0.3333, 0.4669], ["Si", 0.1667, 0.6667, 0.4264], ["Si", 0.3333, 0.0, 0.4264], ["Si", 0.1667, 0.1667, 0.4264], ["Si", 0.3333, 0.5, 0.4264], ["Si", 0.5, 0.8333, 0.4264], ["Si", 0.5, 0.3333, 0.4264], ["Si", 0.6667, 0.6667, 0.4264], ["Si", 0.8333, 0.0, 0.4264], ["Si", 0.6667, 0.1667, 0.4264], ["Si", 0.8333, 0.5, 0.4264], ["Si", 0.0, 0.8333, 0.4264], ["Si", 0.0, 0.3333, 0.4264], ["C", 1.0, 0.5, 0.413], ["C", 0.1667, 0.8333, 0.413], ["C", 0.0, 0.0, 0.413], ["C", 0.1667, 0.3333, 0.413], ["C", 0.3333, 0.6667, 0.413], ["C", 0.3333, 0.1667, 0.413], ["C", 0.5, 0.5, 0.413], ["C", 0.6667, 0.8333, 0.413], ["C", 0.5, 1.0, 0.413], ["C", 0.6667, 0.3333, 0.413], ["C", 0.8333, 0.6667, 0.413], ["C", 0.8333, 0.1667, 0.413], ["Si", 1.0, 0.5, 0.3723], ["Si", 0.1667, 0.8333, 0.3723], ["Si", 0.0, 0.0, 0.3723], ["Si", 0.1667, 0.3333, 0.3723], ["Si", 0.3333, 0.6667, 0.3723], ["Si", 0.3333, 0.1667, 0.3723], ["Si", 0.5, 0.5, 0.3723], ["Si", 0.6667, 0.8333, 0.3723], ["Si", 0.5, 1.0, 0.3723], ["Si", 0.6667, 0.3333, 0.3723], ["Si", 0.8333, 0.6667, 0.3723], ["Si", 0.8333, 0.1667, 0.3723], ["C", 0.1667, 0.6667, 0.3588], ["C", 0.3333, 0.0, 0.3588], ["C", 0.1667, 0.1667, 0.3588], ["C", 0.3333, 0.5, 0.3588], ["C", 0.5, 0.8333, 0.3588], ["C", 0.5, 0.3333, 0.3588], ["C", 0.6667, 0.6667, 0.3588], ["C", 0.8333, 0.0, 0.3588], ["C", 0.6667, 0.1667, 0.3588], ["C", 0.8333, 0.5, 0.3588], ["C", 0.0, 0.8333, 0.3588], ["C", 0.0, 0.3333, 0.3588], ["H", 0.1667, 0.6667, 0.3358], ["H", 0.3333, 0.0, 0.3358], ["H", 0.1667, 0.1667, 0.3358], ["H", 0.3333, 0.5, 0.3358], ["H", 0.5, 0.8333, 0.3358], ["H", 0.5, 0.3333, 0.3358], ["H", 0.6667, 0.6667, 0.3358], ["H", 0.8333, 0.0, 0.3358], ["H", 0.6667, 0.1667, 0.3358], ["H", 0.8333, 0.5, 0.3358], ["H", 0.0, 0.8333, 0.3358], ["H", 0.0, 0.3333, 0.3358], ["Si", 0.998, 0.4957, 0.9984], ["Si", 0.1623, 0.8376, 0.9986], ["Si", 0.0007, 0.9982, 0.0012], ["Si", 0.1657, 0.3345, 0.0017], ["Si", 0.3335, 0.6648, 0.9994], ["Si", 0.3374, 0.1715, 0.9996], ["Si", 0.4948, 0.4978, 0.9995], ["Si", 0.6657, 0.8342, 0.0001], ["Si", 0.5006, 0.0002, 0.0009], ["Si", 0.6675, 0.3328, 0.0021], ["Si", 0.8309, 0.6654, 0.9984], ["Si", 0.8347, 0.168, 0.0011], ["C", 0.1653, 0.6686, 0.011], ["C", 0.3328, 0.0014, 0.0124], ["C", 0.1683, 0.1672, 0.0134], ["C", 0.3319, 0.4998, 0.0145], ["C", 0.4986, 0.8325, 0.0137], ["C", 0.5009, 0.3351, 0.0139], ["C", 0.6646, 0.6658, 0.0121], ["C", 0.8341, 0.0002, 0.0136], ["C", 0.6672, 0.1658, 0.0146], ["C", 0.8347, 0.5016, 0.013], ["C", 0.9961, 0.83, 0.0139], ["C", 0.999, 0.3329, 0.0144], ["Si", 0.1662, 0.6671, 0.053], ["Si", 0.333, 0.0001, 0.0537], ["Si", 0.1673, 0.1669, 0.0541], ["Si", 0.3333, 0.5002, 0.0544], ["Si", 0.4995, 0.8328, 0.0541], ["Si", 0.4998, 0.3337, 0.0542], ["Si", 0.6664, 0.6664, 0.0535], ["Si", 0.8334, 1.0, 0.0542], ["Si", 0.6669, 0.1664, 0.0546], ["Si", 0.8342, 0.501, 0.0538], ["Si", 0.999, 0.832, 0.0541], ["Si", 0.9997, 0.3334, 0.0545], ["C", 0.1667, 0.5, 0.0675], ["C", 0.3333, 0.8333, 0.0675], ["C", 0.1667, 1.0, 0.0675], ["C", 0.3333, 0.3333, 0.0675], ["C", 0.5, 0.6667, 0.0675], ["C", 0.5, 0.1667, 0.0675], ["C", 0.6667, 0.5, 0.0675], ["C", 0.8333, 0.8333, 0.0675], ["C", 0.6667, 1.0, 0.0675], ["C", 0.8333, 0.3333, 0.0675], ["C", 0.0, 0.6667, 0.0675], ["C", 0.0, 0.1667, 0.0675], ["Si", 0.1667, 0.5, 0.1082], ["Si", 0.3333, 0.8333, 0.1082], ["Si", 0.1667, 1.0, 0.1082], ["Si", 0.3333, 0.3333, 0.1082], ["Si", 0.5, 0.6667, 0.1082], ["Si", 0.5, 0.1667, 0.1082], ["Si", 0.6667, 0.5, 0.1082], ["Si", 0.8333, 0.8333, 0.1082], ["Si", 0.6667, 1.0, 0.1082], ["Si", 0.8333, 0.3333, 0.1082], ["Si", 0.0, 0.6667, 0.1082], ["Si", 0.0, 0.1667, 0.1082], ["C", 0.1667, 0.6667, 0.1217], ["C", 0.3333, 0.0, 0.1217], ["C", 0.1667, 0.1667, 0.1217], ["C", 0.3333, 0.5, 0.1217], ["C", 0.5, 0.8333, 0.1217], ["C", 0.5, 0.3333, 0.1217], ["C", 0.6667, 0.6667, 0.1217], ["C", 0.8333, 0.0, 0.1217], ["C", 0.6667, 0.1667, 0.1217], ["C", 0.8333, 0.5, 0.1217], ["C", 0.0, 0.8333, 0.1217], ["C", 0.0, 0.3333, 0.1217], ["Si", 0.1667, 0.6667, 0.1623], ["Si", 0.3333, 0.0, 0.1623], ["Si", 0.1667, 0.1667, 0.1623], ["Si", 0.3333, 0.5, 0.1623], ["Si", 0.5, 0.8333, 0.1623], ["Si", 0.5, 0.3333, 0.1623], ["Si", 0.6667, 0.6667, 0.1623], ["Si", 0.8333, 0.0, 0.1623], ["Si", 0.6667, 0.1667, 0.1623], ["Si", 0.8333, 0.5, 0.1623], ["Si", 0.0, 0.8333, 0.1623], ["Si", 0.0, 0.3333, 0.1623], ["C", 1.0, 0.5, 0.1757], ["C", 0.1667, 0.8333, 0.1757], ["C", 0.0, 0.0, 0.1757], ["C", 0.1667, 0.3333, 0.1757], ["C", 0.3333, 0.6667, 0.1757], ["C", 0.3333, 0.1667, 0.1757], ["C", 0.5, 0.5, 0.1757], ["C", 0.6667, 0.8333, 0.1757], ["C", 0.5, 1.0, 0.1757], ["C", 0.6667, 0.3333, 0.1757], ["C", 0.8333, 0.6667, 0.1757], ["C", 0.8333, 0.1667, 0.1757], ["Si", 1.0, 0.5, 0.2163], ["Si", 0.1667, 0.8333, 0.2163], ["Si", 0.0, 0.0, 0.2163], ["Si", 0.1667, 0.3333, 0.2163], ["Si", 0.3333, 0.6667, 0.2163], ["Si", 0.3333, 0.1667, 0.2163], ["Si", 0.5, 0.5, 0.2163], ["Si", 0.6667, 0.8333, 0.2163], ["Si", 0.5, 1.0, 0.2163], ["Si", 0.6667, 0.3333, 0.2163], ["Si", 0.8333, 0.6667, 0.2163], ["Si", 0.8333, 0.1667, 0.2163], ["C", 0.1667, 0.6667, 0.2299], ["C", 0.3333, 0.0, 0.2299], ["C", 0.1667, 0.1667, 0.2299], ["C", 0.3333, 0.5, 0.2299], ["C", 0.5, 0.8333, 0.2299], ["C", 0.5, 0.3333, 0.2299], ["C", 0.6667, 0.6667, 0.2299], ["C", 0.8333, 0.0, 0.2299], ["C", 0.6667, 0.1667, 0.2299], ["C", 0.8333, 0.5, 0.2299], ["C", 0.0, 0.8333, 0.2299], ["C", 0.0, 0.3333, 0.2299], ["H", 0.1667, 0.6667, 0.2529], ["H", 0.3333, 0.0, 0.2529], ["H", 0.1667, 0.1667, 0.2529], ["H", 0.3333, 0.5, 0.2529], ["H", 0.5, 0.8333, 0.2529], ["H", 0.5, 0.3333, 0.2529], ["H", 0.6667, 0.6667, 0.2529], ["H", 0.8333, 0.0, 0.2529], ["H", 0.6667, 0.1667, 0.2529], ["H", 0.8333, 0.5, 0.2529], ["H", 0.0, 0.8333, 0.2529], ["H", 0.0, 0.3333, 0.2529], ["O", 0.8806, 0.6062, 0.8411], ["B", 0.2368, 0.0422, 0.6788], ["B", 0.5123, 0.5101, 0.653], ["O", 0.2095, 0.6919, 0.6579], ["B", 0.7768, 0.6787, 0.6491], ["B", 0.6535, 0.3218, 0.9395], ["O", 0.9158, 0.3396, 0.6537], ["O", 0.312, 0.6046, 0.7159], ["O", 0.328, 0.8135, 0.892], ["B", 0.3944, 0.1244, 0.8635], ["Ti", 0.4519, 0.0014, 0.8957], ["O", 0.9166, 0.8143, 0.7221], ["O", 0.6671, 0.8529, 0.965], ["O", 0.8635, 0.1474, 0.6226], ["O", 0.1008, 0.9682, 0.9223], ["O", 0.4043, 0.633, 0.8567], ["O", 0.0061, 0.18, 0.6621], ["O", 0.467, 0.7888, 0.6629], ["O", 0.4726, 0.4831, 0.9648], ["B", 0.7095, 0.7421, 0.8073], ["B", 0.7989, 0.6523, 0.9342], ["O", 0.308, 0.3017, 0.9244], ["B", 0.5462, 0.6738, 0.8521], ["B", 0.3889, 0.0627, 0.6381], ["O", 0.52, 0.0071, 0.9656], ["O", 0.0245, 0.7677, 0.7617], ["O", 0.0288, 0.5585, 0.6217], ["O", 0.591, 0.6937, 0.8242], ["Ti", 0.1454, 0.1416, 0.9047], ["O", 0.7211, 0.7085, 0.9227], ["Ti", 0.3227, 0.4424, 0.7072], ["O", 0.8267, 0.574, 0.7364], ["O", 0.1779, 0.6984, 0.7387], ["O", 0.1951, 0.7368, 0.7887], ["B", 0.4958, 0.3319, 0.7333], ["O", 0.7095, 0.953, 0.6726], ["B", 0.613, 0.6734, 0.9029], ["O", 0.3019, 0.8256, 0.8328], ["O", 0.8327, 0.1643, 0.9651], ["O", 0.1636, 0.3441, 0.9664], ["B", 0.1003, 0.1727, 0.6848], ["O", 0.9959, 0.9875, 0.6217], ["O", 0.7906, 0.3517, 0.7194], ["Ti", 0.7349, 0.9809, 0.7163], ["B", 0.1269, 0.6849, 0.6345], ["O", 0.149, 0.1529, 0.8147], ["O", 0.502, 0.0871, 0.8608], ["B", 0.4058, 0.1197, 0.7676], ["O", 0.6166, 0.01, 0.9113], ["O", 0.3431, 0.0246, 0.6655], ["O", 0.1605, 0.8156, 0.6218], ["O", 0.2818, 0.0924, 0.7813], ["O", 0.4037, 0.4731, 0.672], ["O", 0.9259, 0.4493, 0.7623], ["O", 0.0843, 0.5766, 0.8542], ["B", 0.0182, 0.3939, 0.7639], ["B", 0.8469, 0.4571, 0.7399], ["O", 0.6926, 0.3091, 0.6717], ["B", 0.923, 0.718, 0.7402], ["O", 0.1385, 0.1493, 0.8655], ["O", 0.0098, 0.1831, 0.9174], ["O", 0.1495, 0.865, 0.9638], ["B", 0.984, 0.2683, 0.6403], ["B", 0.1302, 0.7322, 0.7634], ["O", 0.6521, 0.5841, 0.6628], ["O", 0.6732, 0.326, 0.9677], ["O", 0.3494, 0.1493, 0.6232], ["B", 0.6268, 0.8078, 0.7613], ["Ti", 0.8878, 0.9823, 0.6519], ["O", 0.1479, 0.9367, 0.6985], ["O", 0.831, 0.6642, 0.9631], ["B", 0.9455, 0.5475, 0.8573], ["O", 0.3453, 0.6659, 0.6214], ["B", 0.0881, 0.9396, 0.9507], ["O", 0.3464, 0.17, 0.8412], ["B", 0.0174, 0.9225, 0.7059], ["B", 0.1749, 0.123, 0.7874], ["O", 0.0819, 0.8223, 0.8223], ["B", 0.8247, 0.4598, 0.9043], ["B", 0.9808, 0.1524, 0.7621], ["O", 0.476, 0.6209, 0.9131], ["O", 0.9805, 0.265, 0.7765], ["Ti", 0.3437, 0.5162, 0.9397], ["O", 0.9914, 0.4658, 0.9641], ["O", 0.6482, 0.806, 0.7319], ["O", 0.7611, 0.3353, 0.921], ["O", 0.8638, 0.8059, 0.6626], ["O", 0.5636, 0.3372, 0.708], ["O", 0.1551, 0.4711, 0.7529], ["O", 0.6669, 0.8512, 0.6269], ["B", 0.2099, 0.1567, 0.8406], ["O", 0.6933, 0.7557, 0.7784], ["O", 0.5511, 0.8721, 0.7712], ["B", 0.1904, 0.7952, 0.8144], ["O", 0.484, 0.4853, 0.6242], ["O", 0.4205, 0.4033, 0.7348], ["O", 0.1716, 0.4746, 0.9196], ["O", 0.4365, 0.0093, 0.7674], ["O", 0.8722, 0.0797, 0.7425], ["O", 0.85, 0.5879, 0.9156], ["B", 0.7844, 0.3274, 0.6496], ["B", 0.9358, 0.7346, 0.8262], ["O", 0.816, 0.6497, 0.6231], ["O", 0.1208, 0.3443, 0.6244], ["Ti", 0.67, 0.0059, 0.9474], ["O", 0.8638, 0.4458, 0.8776], ["O", 0.3495, 0.1834, 0.9644], ["O", 0.7247, 0.3323, 0.6231], ["O", 0.9789, 0.0224, 0.6954], ["O", 0.3377, 0.0971, 0.8911], ["O", 0.5976, 0.0211, 0.7295], ["O", 0.0809, 0.11, 0.7659], ["B", 0.3397, 0.7146, 0.6482], ["O", 0.0113, 0.9899, 0.9664], ["B", 0.6045, 0.8615, 0.6536], ["B", 0.2162, 0.5948, 0.736], ["B", 0.6839, 0.3325, 0.7], ["O", 0.8453, 0.7793, 0.8163], ["O", 0.1459, 0.2851, 0.7049], ["Ti", 0.2771, 0.6977, 0.8603], ["Ti", 0.0281, 0.341, 0.9401], ["B", 0.3999, 0.2735, 0.9406], ["O", 0.5006, 0.2502, 0.7555], ["B", 0.5284, 0.9701, 0.7555], ["O", 0.2154, 0.1542, 0.6732], ["O", 0.4739, 0.0125, 0.6245], ["O", 0.5301, 0.3065, 0.9276], ["O", 0.6417, 0.6951, 0.8741], ["O", 0.3433, 0.6515, 0.9647]]}, "structure_after_r2scan": {"lattice_angstrom": [[9.228, 5.328, 0.0], [-9.228, 5.328, 0.0], [0.0, 0.0, 46.556]], "sites_fractional": [["Si", 0.0041, 0.5096, 0.5876], ["Si", 0.165, 0.8308, 0.5865], ["Si", 0.0005, 0.9972, 0.5872], ["Si", 0.1578, 0.3347, 0.5907], ["Si", 0.3347, 0.6654, 0.5871], ["Si", 0.3365, 0.1655, 0.5886], ["Si", 0.4975, 0.4957, 0.5898], ["Si", 0.6648, 0.8354, 0.59], ["Si", 0.4954, 0.0027, 0.5888], ["Si", 0.6799, 0.3336, 0.5896], ["Si", 0.8307, 0.6646, 0.5882], ["Si", 0.8367, 0.1627, 0.5883], ["C", 0.1713, 0.6684, 0.5732], ["C", 0.3305, 0.9987, 0.574], ["C", 0.1682, 0.1697, 0.5768], ["C", 0.331, 0.4958, 0.5759], ["C", 0.5009, 0.8368, 0.5761], ["C", 0.5064, 0.3334, 0.5767], ["C", 0.6631, 0.6672, 0.5767], ["C", 0.8319, 0.9956, 0.5747], ["C", 0.6675, 0.1628, 0.5757], ["C", 0.835, 0.5026, 0.5745], ["C", 0.9982, 0.8303, 0.5744], ["C", 0.9961, 0.3359, 0.5751], ["Si", 0.1675, 0.6667, 0.5337], ["Si", 0.3328, 0.9995, 0.5341], ["Si", 0.1673, 0.1679, 0.5353], ["Si", 0.3321, 0.4982, 0.535], ["Si", 0.5008, 0.8346, 0.5349], ["Si", 0.5017, 0.3335, 0.5353], ["Si", 0.6658, 0.6671, 0.5352], ["Si", 0.8323, 0.9985, 0.5344], ["Si", 0.6668, 0.1659, 0.5349], ["Si", 0.8334, 0.5001, 0.5344], ["Si", 0.9994, 0.8324, 0.5342], ["Si", 0.9992, 0.334, 0.5347], ["C", 0.1667, 0.5, 0.5211], ["C", 0.3333, 0.8333, 0.5211], ["C", 0.1667, 1.0, 0.5211], ["C", 0.3333, 0.3333, 0.5211], ["C", 0.5, 0.6667, 0.5211], ["C", 0.5, 0.1667, 0.5211], ["C", 0.6667, 0.5, 0.5211], ["C", 0.8333, 0.8333, 0.5211], ["C", 0.6667, 1.0, 0.5211], ["C", 0.8333, 0.3333, 0.5211], ["C", 0.0, 0.6667, 0.5211], ["C", 0.0, 0.1667, 0.5211], ["Si", 0.1667, 0.5, 0.4805], ["Si", 0.3333, 0.8333, 0.4805], ["Si", 0.1667, 1.0, 0.4805], ["Si", 0.3333, 0.3333, 0.4805], ["Si", 0.5, 0.6667, 0.4805], ["Si", 0.5, 0.1667, 0.4805], ["Si", 0.6667, 0.5, 0.4805], ["Si", 0.8333, 0.8333, 0.4805], ["Si", 0.6667, 1.0, 0.4805], ["Si", 0.8333, 0.3333, 0.4805], ["Si", 0.0, 0.6667, 0.4805], ["Si", 0.0, 0.1667, 0.4805], ["C", 0.1667, 0.6667, 0.4669], ["C", 0.3333, 0.0, 0.4669], ["C", 0.1667, 0.1667, 0.4669], ["C", 0.3333, 0.5, 0.4669], ["C", 0.5, 0.8333, 0.4669], ["C", 0.5, 0.3333, 0.4669], ["C", 0.6667, 0.6667, 0.4669], ["C", 0.8333, 0.0, 0.4669], ["C", 0.6667, 0.1667, 0.4669], ["C", 0.8333, 0.5, 0.4669], ["C", 0.0, 0.8333, 0.4669], ["C", 0.0, 0.3333, 0.4669], ["Si", 0.1667, 0.6667, 0.4264], ["Si", 0.3333, 0.0, 0.4264], ["Si", 0.1667, 0.1667, 0.4264], ["Si", 0.3333, 0.5, 0.4264], ["Si", 0.5, 0.8333, 0.4264], ["Si", 0.5, 0.3333, 0.4264], ["Si", 0.6667, 0.6667, 0.4264], ["Si", 0.8333, 0.0, 0.4264], ["Si", 0.6667, 0.1667, 0.4264], ["Si", 0.8333, 0.5, 0.4264], ["Si", 0.0, 0.8333, 0.4264], ["Si", 0.0, 0.3333, 0.4264], ["C", 1.0, 0.5, 0.413], ["C", 0.1667, 0.8333, 0.413], ["C", 0.0, 0.0, 0.413], ["C", 0.1667, 0.3333, 0.413], ["C", 0.3333, 0.6667, 0.413], ["C", 0.3333, 0.1667, 0.413], ["C", 0.5, 0.5, 0.413], ["C", 0.6667, 0.8333, 0.413], ["C", 0.5, 1.0, 0.413], ["C", 0.6667, 0.3333, 0.413], ["C", 0.8333, 0.6667, 0.413], ["C", 0.8333, 0.1667, 0.413], ["Si", 1.0, 0.5, 0.3723], ["Si", 0.1667, 0.8333, 0.3723], ["Si", 0.0, 0.0, 0.3723], ["Si", 0.1667, 0.3333, 0.3723], ["Si", 0.3333, 0.6667, 0.3723], ["Si", 0.3333, 0.1667, 0.3723], ["Si", 0.5, 0.5, 0.3723], ["Si", 0.6667, 0.8333, 0.3723], ["Si", 0.5, 1.0, 0.3723], ["Si", 0.6667, 0.3333, 0.3723], ["Si", 0.8333, 0.6667, 0.3723], ["Si", 0.8333, 0.1667, 0.3723], ["C", 0.1667, 0.6667, 0.3588], ["C", 0.3333, 0.0, 0.3588], ["C", 0.1667, 0.1667, 0.3588], ["C", 0.3333, 0.5, 0.3588], ["C", 0.5, 0.8333, 0.3588], ["C", 0.5, 0.3333, 0.3588], ["C", 0.6667, 0.6667, 0.3588], ["C", 0.8333, 0.0, 0.3588], ["C", 0.6667, 0.1667, 0.3588], ["C", 0.8333, 0.5, 0.3588], ["C", 0.0, 0.8333, 0.3588], ["C", 0.0, 0.3333, 0.3588], ["H", 0.1667, 0.6667, 0.3358], ["H", 0.3333, 0.0, 0.3358], ["H", 0.1667, 0.1667, 0.3358], ["H", 0.3333, 0.5, 0.3358], ["H", 0.5, 0.8333, 0.3358], ["H", 0.5, 0.3333, 0.3358], ["H", 0.6667, 0.6667, 0.3358], ["H", 0.8333, 0.0, 0.3358], ["H", 0.6667, 0.1667, 0.3358], ["H", 0.8333, 0.5, 0.3358], ["H", 0.0, 0.8333, 0.3358], ["H", 0.0, 0.3333, 0.3358], ["Si", 0.9979, 0.4956, 0.9982], ["Si", 0.1629, 0.8375, 0.9987], ["Si", 0.0009, 0.9983, 0.0013], ["Si", 0.1664, 0.3346, 0.0016], ["Si", 0.3346, 0.6658, 0.9994], ["Si", 0.3362, 0.17, 0.9999], ["Si", 0.495, 0.4973, 0.9998], ["Si", 0.6667, 0.8347, 0.0002], ["Si", 0.502, 0.001, 0.0005], ["Si", 0.6666, 0.3334, 0.0018], ["Si", 0.8326, 0.6654, 0.9993], ["Si", 0.8352, 0.1682, 0.0012], ["C", 0.1656, 0.6684, 0.0107], ["C", 0.3336, 0.0009, 0.0124], ["C", 0.1681, 0.1674, 0.0134], ["C", 0.3322, 0.5004, 0.0145], ["C", 0.4992, 0.8331, 0.0135], ["C", 0.5003, 0.3344, 0.0139], ["C", 0.6653, 0.6658, 0.0121], ["C", 0.8347, 0.0004, 0.0137], ["C", 0.6675, 0.1669, 0.0142], ["C", 0.8346, 0.5006, 0.013], ["C", 0.9971, 0.8306, 0.0142], ["C", 0.9999, 0.3335, 0.0142], ["Si", 0.1661, 0.667, 0.0529], ["Si", 0.3333, 0.9999, 0.0536], ["Si", 0.1672, 0.167, 0.0541], ["Si", 0.3332, 0.5002, 0.0544], ["Si", 0.4995, 0.8329, 0.054], ["Si", 0.4997, 0.3335, 0.0542], ["Si", 0.6664, 0.6664, 0.0535], ["Si", 0.8336, 1.0, 0.0542], ["Si", 0.6668, 0.1665, 0.0544], ["Si", 0.8342, 0.5005, 0.0538], ["Si", 0.9992, 0.8322, 0.0542], ["Si", 0.9997, 0.3334, 0.0544], ["C", 0.1667, 0.5, 0.0675], ["C", 0.3333, 0.8333, 0.0675], ["C", 0.1667, 1.0, 0.0675], ["C", 0.3333, 0.3333, 0.0675], ["C", 0.5, 0.6667, 0.0675], ["C", 0.5, 0.1667, 0.0675], ["C", 0.6667, 0.5, 0.0675], ["C", 0.8333, 0.8333, 0.0675], ["C", 0.6667, 1.0, 0.0675], ["C", 0.8333, 0.3333, 0.0675], ["C", 0.0, 0.6667, 0.0675], ["C", 0.0, 0.1667, 0.0675], ["Si", 0.1667, 0.5, 0.1082], ["Si", 0.3333, 0.8333, 0.1082], ["Si", 0.1667, 1.0, 0.1082], ["Si", 0.3333, 0.3333, 0.1082], ["Si", 0.5, 0.6667, 0.1082], ["Si", 0.5, 0.1667, 0.1082], ["Si", 0.6667, 0.5, 0.1082], ["Si", 0.8333, 0.8333, 0.1082], ["Si", 0.6667, 1.0, 0.1082], ["Si", 0.8333, 0.3333, 0.1082], ["Si", 0.0, 0.6667, 0.1082], ["Si", 0.0, 0.1667, 0.1082], ["C", 0.1667, 0.6667, 0.1217], ["C", 0.3333, 0.0, 0.1217], ["C", 0.1667, 0.1667, 0.1217], ["C", 0.3333, 0.5, 0.1217], ["C", 0.5, 0.8333, 0.1217], ["C", 0.5, 0.3333, 0.1217], ["C", 0.6667, 0.6667, 0.1217], ["C", 0.8333, 0.0, 0.1217], ["C", 0.6667, 0.1667, 0.1217], ["C", 0.8333, 0.5, 0.1217], ["C", 0.0, 0.8333, 0.1217], ["C", 0.0, 0.3333, 0.1217], ["Si", 0.1667, 0.6667, 0.1623], ["Si", 0.3333, 0.0, 0.1623], ["Si", 0.1667, 0.1667, 0.1623], ["Si", 0.3333, 0.5, 0.1623], ["Si", 0.5, 0.8333, 0.1623], ["Si", 0.5, 0.3333, 0.1623], ["Si", 0.6667, 0.6667, 0.1623], ["Si", 0.8333, 0.0, 0.1623], ["Si", 0.6667, 0.1667, 0.1623], ["Si", 0.8333, 0.5, 0.1623], ["Si", 0.0, 0.8333, 0.1623], ["Si", 0.0, 0.3333, 0.1623], ["C", 1.0, 0.5, 0.1757], ["C", 0.1667, 0.8333, 0.1757], ["C", 0.0, 0.0, 0.1757], ["C", 0.1667, 0.3333, 0.1757], ["C", 0.3333, 0.6667, 0.1757], ["C", 0.3333, 0.1667, 0.1757], ["C", 0.5, 0.5, 0.1757], ["C", 0.6667, 0.8333, 0.1757], ["C", 0.5, 1.0, 0.1757], ["C", 0.6667, 0.3333, 0.1757], ["C", 0.8333, 0.6667, 0.1757], ["C", 0.8333, 0.1667, 0.1757], ["Si", 1.0, 0.5, 0.2163], ["Si", 0.1667, 0.8333, 0.2163], ["Si", 0.0, 0.0, 0.2163], ["Si", 0.1667, 0.3333, 0.2163], ["Si", 0.3333, 0.6667, 0.2163], ["Si", 0.3333, 0.1667, 0.2163], ["Si", 0.5, 0.5, 0.2163], ["Si", 0.6667, 0.8333, 0.2163], ["Si", 0.5, 1.0, 0.2163], ["Si", 0.6667, 0.3333, 0.2163], ["Si", 0.8333, 0.6667, 0.2163], ["Si", 0.8333, 0.1667, 0.2163], ["C", 0.1667, 0.6667, 0.2299], ["C", 0.3333, 0.0, 0.2299], ["C", 0.1667, 0.1667, 0.2299], ["C", 0.3333, 0.5, 0.2299], ["C", 0.5, 0.8333, 0.2299], ["C", 0.5, 0.3333, 0.2299], ["C", 0.6667, 0.6667, 0.2299], ["C", 0.8333, 0.0, 0.2299], ["C", 0.6667, 0.1667, 0.2299], ["C", 0.8333, 0.5, 0.2299], ["C", 0.0, 0.8333, 0.2299], ["C", 0.0, 0.3333, 0.2299], ["H", 0.1667, 0.6667, 0.2529], ["H", 0.3333, 0.0, 0.2529], ["H", 0.1667, 0.1667, 0.2529], ["H", 0.3333, 0.5, 0.2529], ["H", 0.5, 0.8333, 0.2529], ["H", 0.5, 0.3333, 0.2529], ["H", 0.6667, 0.6667, 0.2529], ["H", 0.8333, 0.0, 0.2529], ["H", 0.6667, 0.1667, 0.2529], ["H", 0.8333, 0.5, 0.2529], ["H", 0.0, 0.8333, 0.2529], ["H", 0.0, 0.3333, 0.2529], ["O", 0.9103, 0.5742, 0.8478], ["B", 0.243, 0.0413, 0.6785], ["B", 0.5168, 0.4973, 0.6531], ["O", 0.2101, 0.6909, 0.658], ["B", 0.7805, 0.673, 0.6492], ["B", 0.6401, 0.3133, 0.9393], ["O", 0.9169, 0.3371, 0.6537], ["O", 0.3461, 0.598, 0.7143], ["O", 0.3539, 0.7738, 0.8881], ["B", 0.4062, 0.0954, 0.8619], ["Ti", 0.4709, 0.9663, 0.8896], ["O", 0.9331, 0.8114, 0.7233], ["O", 0.6704, 0.8555, 0.9651], ["O", 0.8629, 0.1453, 0.6227], ["O", 0.1006, 0.9671, 0.9223], ["O", 0.4205, 0.5726, 0.8546], ["O", 0.0032, 0.1734, 0.6625], ["O", 0.4672, 0.7846, 0.6632], ["O", 0.4711, 0.4816, 0.9651], ["B", 0.7433, 0.7107, 0.8087], ["B", 0.8019, 0.6458, 0.9359], ["O", 0.2929, 0.2807, 0.9237], ["B", 0.5663, 0.6288, 0.8521], ["B", 0.3939, 0.0636, 0.6378], ["O", 0.5256, 0.0094, 0.9651], ["O", 0.0538, 0.758, 0.7597], ["O", 0.0288, 0.5575, 0.6218], ["O", 0.6218, 0.6493, 0.8251], ["Ti", 0.1263, 0.1341, 0.9055], ["O", 0.7243, 0.7032, 0.9249], ["Ti", 0.3306, 0.4196, 0.7081], ["O", 0.8554, 0.5691, 0.7337], ["O", 0.2094, 0.693, 0.7363], ["O", 0.2103, 0.7017, 0.7863], ["B", 0.4959, 0.3009, 0.7346], ["O", 0.7094, 0.942, 0.6744], ["B", 0.6199, 0.6591, 0.904], ["O", 0.3286, 0.765, 0.8299], ["O", 0.8354, 0.1657, 0.9653], ["O", 0.1659, 0.3455, 0.9661], ["B", 0.0992, 0.1649, 0.6844], ["O", 0.9928, 0.9822, 0.6218], ["O", 0.8018, 0.3396, 0.7176], ["Ti", 0.7394, 0.9615, 0.7182], ["B", 0.1275, 0.684, 0.6344], ["O", 0.1512, 0.1235, 0.8158], ["O", 0.5093, 0.0562, 0.8548], ["B", 0.4139, 0.0925, 0.77], ["O", 0.632, 0.9982, 0.9099], ["O", 0.3522, 0.028, 0.6656], ["O", 0.1619, 0.8148, 0.6219], ["O", 0.2881, 0.0681, 0.7822], ["O", 0.4106, 0.4451, 0.6731], ["O", 0.9552, 0.4417, 0.7581], ["O", 0.1053, 0.523, 0.8538], ["B", 0.0473, 0.3869, 0.7607], ["B", 0.8707, 0.4493, 0.7369], ["O", 0.6903, 0.2993, 0.6711], ["B", 0.9489, 0.7127, 0.7391], ["O", 0.1445, 0.1338, 0.8665], ["O", 0.9948, 0.1806, 0.9173], ["O", 0.1499, 0.8644, 0.9639], ["B", 0.9832, 0.2636, 0.6403], ["B", 0.1546, 0.716, 0.7612], ["O", 0.6567, 0.5739, 0.6627], ["O", 0.669, 0.3311, 0.9672], ["O", 0.3525, 0.1487, 0.6231], ["B", 0.6579, 0.8008, 0.7655], ["Ti", 0.8871, 0.9749, 0.6523], ["O", 0.1587, 0.9373, 0.6988], ["O", 0.8408, 0.6643, 0.9642], ["B", 0.9817, 0.5178, 0.8629], ["O", 0.3452, 0.664, 0.6216], ["B", 0.0887, 0.9387, 0.9511], ["O", 0.3513, 0.1493, 0.8424], ["B", 0.0267, 0.9189, 0.7062], ["B", 0.1794, 0.0958, 0.7884], ["O", 0.1106, 0.7745, 0.8249], ["B", 0.8364, 0.4509, 0.9084], ["B", 0.9951, 0.1376, 0.7619], ["O", 0.4818, 0.6118, 0.9128], ["O", 0.0109, 0.261, 0.7745], ["Ti", 0.3495, 0.5198, 0.9407], ["O", 0.9918, 0.4668, 0.9636], ["O", 0.666, 0.7915, 0.7358], ["O", 0.744, 0.3192, 0.9207], ["O", 0.8645, 0.7988, 0.6634], ["O", 0.5712, 0.322, 0.7097], ["O", 0.1849, 0.464, 0.75], ["O", 0.6701, 0.8506, 0.6277], ["B", 0.2153, 0.1354, 0.8419], ["O", 0.7333, 0.7546, 0.7815], ["O", 0.5836, 0.8648, 0.7764], ["B", 0.2145, 0.7487, 0.8136], ["O", 0.4855, 0.4843, 0.6245], ["O", 0.4108, 0.3615, 0.7367], ["O", 0.1796, 0.4736, 0.9194], ["O", 0.4517, 0.9873, 0.7733], ["O", 0.8819, 0.0673, 0.7431], ["O", 0.8456, 0.5752, 0.9174], ["B", 0.785, 0.3232, 0.6491], ["B", 0.964, 0.691, 0.8294], ["O", 0.8196, 0.649, 0.6229], ["O", 0.1206, 0.34, 0.6247], ["Ti", 0.6758, 0.0077, 0.9472], ["O", 0.9248, 0.4466, 0.8881], ["O", 0.3417, 0.1749, 0.9647], ["O", 0.7286, 0.3328, 0.6228], ["O", 0.9815, 0.0134, 0.6953], ["O", 0.3612, 0.0581, 0.8903], ["O", 0.6023, 0.9967, 0.7335], ["O", 0.0854, 0.0839, 0.7669], ["B", 0.3397, 0.7125, 0.6483], ["O", 0.0122, 0.9902, 0.9663], ["B", 0.6055, 0.8563, 0.6545], ["B", 0.2482, 0.59, 0.7336], ["B", 0.6899, 0.3202, 0.6998], ["O", 0.875, 0.7298, 0.8163], ["O", 0.1458, 0.2756, 0.7049], ["Ti", 0.2982, 0.6434, 0.859], ["Ti", 0.0324, 0.3462, 0.9399], ["B", 0.3859, 0.2548, 0.9399], ["O", 0.5063, 0.2156, 0.7554], ["B", 0.5457, 0.9521, 0.7607], ["O", 0.214, 0.1477, 0.6722], ["O", 0.4772, 0.0124, 0.6242], ["O", 0.5171, 0.296, 0.9273], ["O", 0.6568, 0.6678, 0.8756], ["O", 0.3467, 0.6552, 0.9645]]}, "definitions": "The barrier for holes is the channel's valence edge less the insulator's, and that for electrons is the insulator's conduction edge less the channel's. By our own rule, the glass's valence edge passes over one filled level for every 20 anions, which in oxides usually puts it 0.2 to 0.7 eV under the highest, and with nitrogen can put it further. Its conduction edge passes over up to as many empty levels that are spread over fewer than ten atoms.", "run_times": ["r²SCAN and HSE06 on the channel's crystal (8 atoms): 8 s on 16 vCPUs (Intel Xeon).", "melt, quench and vibrations of the glass with PET-MAD, 6 runs (130 atoms): 1,421 to 1,975 s each on 4 vCPUs (Intel Xeon).", "r²SCAN relaxation of the glass in the DFT code, 6 runs (130 atoms): 247 to 1,695 s each on 16 vCPUs (AMD EPYC, Intel Xeon).", "levels of the glass in the DFT code, once with HSE06 and twice with dielectric-dependent PBE0, 6 runs (130 atoms): 277 to 676 s each on 16 vCPUs (AMD EPYC).", "melt and quench of the insulator on the channel with PET-MAD, 10 runs (297 atoms): 722 to 1,827 s each on 16 vCPUs (AMD EPYC, Intel Xeon).", "r²SCAN relaxation of the stack in the DFT code, 10 runs (393 atoms): 188 to 822 s each on 16 vCPUs (AMD EPYC, Intel Xeon)."]}